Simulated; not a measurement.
{"formula": "Ca2Ir3Ga", "space_group": "R-3m", "property": "Bader charges", "method": {"name": "r²SCAN, with Bader's analysis of the density", "program": "our DFT code", "known_error": "In our tests on over 100 crystals, our DFT code's and VASP's mean charges of an element differed by 0.01 e in the median, and by about 0.3 e at most, in perchlorates, where our DFT code's match a calculation with all the electrons."}, "notes": ["A Bader charge is not an oxidation state: in a salt it's usually smaller, and in an alloy it also counts how the atoms share the space.", "Our own script averages the atoms' charges, and gives any maximum of the density on a bond between two like atoms of a non-metal or metalloid to those atoms.", "Electrons between the atoms, as in an electride, count as an atom's unless the density has a maximum there.", "The values leave out spin–orbit coupling."], "caution": "The crystal's structure or ground state is in some doubt; see the notes after the results.", "structure": {"cell": {"a": 5.474, "c": 12.329}, "sites": [["Ca", "6c", 0, 0, 0.3755], ["Ir", "9d", 0.5, 0, 0.5], ["Ga", "3a", 0, 0, 0]], "relaxed_in": "r²SCAN", "starting_structure": "a calculated one from the Alexandria database"}, "values": {"mean_charges_e": {"Ca": 1.35, "Ir": -1.01, "Ga": 0.34}, "mean_basin_volumes_Å3": {"Ca": 12.3, "Ir": 22.7, "Ga": 14.0}}, "ground_state": {"method": "r²SCAN", "program": "our DFT code", "energy_above_hull_meV_per_atom": 18, "magnetic_order": "none"}, "notes_on_the_results": {"notes": ["The remaining notes are on the crystal's structure and ground state.", "Spin–orbit coupling takes the ground state's density of states at the Fermi level from 0.65 to 0.85 per eV per atom. So large a change may come from a sharp peak, and is then unreliable."]}, "run_times": {"this_property": ["Our DFT code, r²SCAN single point with Bader charges (6 atoms, 1,024 k-points): 18 s on 4 vCPUs (AMD EPYC)."]}}